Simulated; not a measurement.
{"formula": "CaLa4S5", "space_group": "I4/m", "property": "electric field gradients and quadrupole couplings", "method": {"name": "r²SCAN+rVV10", "program": "dft", "known_error": "In our tests on 74 crystals, 83 quadrupole couplings of various elements lay typically 10% from the measured ones, and within 25% four times in five, though small ones can be far off."}, "notes": ["The gradients are for atoms at rest. Vzz is the tensor's principal value of largest size. A coupling is the size of eQVzz/h, for the isotope's tabulated quadrupole moment Q (Stone, IAEA, INDC(NDS)-0833, 2021). A site's number counts its element's sites in the structure's order."], "caution": "Some of these results are doubtful; see the notes after them.", "values": {"sites": {"Ca": {"Vzz_1e21_V_per_m2": 0.87, "asymmetry": 0.0, "isotope": "43Ca", "quadrupole_coupling_size_MHz": 0.853, "highest_NQR_line_MHz": 0.183}, "La": {"Vzz_1e21_V_per_m2": 1.49, "asymmetry": 0.26, "Vzz_axis": "at right angles to c", "isotope": "139La", "quadrupole_coupling_size_MHz": 7.41, "highest_NQR_line_MHz": 1.58}, "S1": {"Vzz_1e21_V_per_m2": 1.38, "asymmetry": 0.0, "isotope": "33S", "quadrupole_coupling_size_MHz": 2.31, "highest_NQR_line_MHz": 1.16}, "S2": {"Vzz_1e21_V_per_m2": 0.79, "asymmetry": 0.02, "isotope": "33S", "quadrupole_coupling_size_MHz": 1.32, "highest_NQR_line_MHz": 0.662}}}, "structure": {"cell": {"a": 9.219, "c": 5.833}, "sites": [["Ca", "2a", 0, 0, 0], ["La", "8h", 0.1988, 0.4013, 0], ["S", "2b", 0, 0, 0.5], ["S", "8h", 0.0978, 0.7085, 0]], "relaxed_in": "r²SCAN+rVV10", "starting_structure": "a calculated one from the Alexandria database"}, "ground_state": {"method": "r²SCAN+rVV10", "program": "dft", "energy_above_hull_meV_per_atom": 30, "magnetic_order": "none"}, "notes_on_the_results": {"notes": ["At Ca, S1 and S2, a coarser mesh of k-points may change the gradient by up to a quarter, or by 0.04 × 10²¹ V/m² where it is small."]}, "run_times": {"this_property": ["r²SCAN+rVV10 single point with electric field gradients, 2 runs (10 atoms): 13 s (768 k-points) and 20 s (2,048 k-points) on 16 vCPUs (AMD EPYC)."]}}